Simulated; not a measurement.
{"formula": "Ba2Sr3Zn2", "space_group": "Cmmm", "property": "relaxed structure and formation energy", "method": {"name": "r²SCAN", "program": "dft", "known_error": "On layered and molecular crystals in our tests, it missed measured formation enthalpies by 0.09 eV per atom on average, and without dispersion forces made volumes 4% too large. Its competing phases and elements may have used any of our builds. Put on one zero, their energies agreed within 0.13 meV per atom in nine of ten, but about one magnetic run in fifty ended in another state."}, "notes": ["A learned potential took the relaxation's first steps, and DFT finished it. No distortion of lower symmetry was looked for, except any that an order of spins or orbitals brings, so the crystal may be unstable against one.", "The hull is built from a list of measured and predicted phases of these elements, in the same method. Most of those were relaxed by a learned potential and then loosely by DFT, which in a few left the potential's cell as it was.", "The states at the Fermi level are averaged over about 0.1 eV.", "A label such as Sr1 counts that element's sites, in the structure's order.", "The formation energy is relative to bcc Ba, fcc Sr (ferromagnetic in r²SCAN, unlike the real metal; the moments lower that metal by about 8 meV per Sr atom) and hcp Zn.", "Our list of phases has no other structure of this formula, so none was compared."], "caution": "Some of these results are doubtful; see the notes after them.", "values": {"formation_energy_eV_per_atom": -0.097, "energy_above_hull_meV_per_atom": 25, "cohesive_energy_eV_per_atom": 1.87, "band_gap_eV": 0.0, "states_at_fermi_level_per_eV_per_atom": 1.03, "unenhanced_sommerfeld_coefficient_mJ_per_K2_per_mol_of_atoms": 2.42, "density_g_per_cm3": 3.7, "volume_Å3_per_atom": 42.82, "magnetic_order": "none", "dimensions_of_bonding": 2, "is_polar": false, "nearest_neighbours_Å": {"Sr–Zn": 3.37, "Ba–Zn": 3.49, "Sr–Sr": 4.02}, "neighbours": {"Ba": "4 Zn at 3.49 Å, 1 Sr at 3.79 Å and 4 Ba (2 at 4.02 and 2 at 4.06 Å)", "Sr1": "12 Sr (2 at 4.02, 2 at 4.06 and 8 at 4.39 Å) [cuboctahedron]", "Sr2": "4 Zn at 3.37 Å, 1 Ba at 3.79 Å and 8 Sr (2 at 4.02, 2 at 4.06 and 4 at 4.39 Å)", "Zn": "4 Sr at 3.37 Å and 4 Ba at 3.49 Å"}, "lowest_mixture_of_other_formulas": [{"formula": "Ba2Zn", "space_group": "I4/mmm", "share_of_atoms": 0.404, "formation_energy_eV_per_atom": -0.149, "structure_is_from": "the Materials Project"}, {"formula": "SrZn", "space_group": "Pnma", "share_of_atoms": 0.302, "formation_energy_eV_per_atom": -0.201, "structure_is_from": "the Materials Project"}, {"formula": "BaSr17", "space_group": "C2/m", "share_of_atoms": 0.294, "formation_energy_eV_per_atom": -0.006, "structure_is_by_analogy": true}], "energy_above_that_mixture_meV_per_atom": 25}, "structure": {"cell": {"a": 4.064, "b": 36.649, "c": 4.025}, "sites": [["Ba", "4i", 0, 0.1942, 0], ["Sr", "2c", 0.5, 0, 0.5], ["Sr", "4i", 0, 0.0908, 0], ["Zn", "4j", 0, 0.3606, 0.5]], "relaxed_in": "r²SCAN", "before_relaxation": {"source": "a calculated one from the Alexandria database", "space_group": "Cmmm", "cell": {"a": 4.087, "b": 36.331, "c": 4.056}, "sites": [["Ba", "4i", 0, 0.1942, 0], ["Sr", "2c", 0.5, 0, 0.5], ["Sr", "4i", 0, 0.0889, 0], ["Zn", "4j", 0, 0.3615, 0.5]]}}, "notes_on_the_results": {"notes": ["The strongest bonds, judged by their lengths, form layers, and the shortest contact between those is Ba–Ba at 4.56 Å.", "No moments survive from a start with parallel spins. The first, coarse run had moments, which died in the relaxation.", "The Ba–Ba contact of 4.56 Å isn't counted as a bond, but is at most 5% longer than the bonds in Ba metal, so the crystal's bonding may well be three-dimensional after all."]}, "run_times": {"relaxation_and_ground_state": ["The learned potential PET-MAD, first guess at the structure, which DFT may not use (7 atoms): 12 s on 4 vCPUs (AMD EPYC).", "r²SCAN single point, 3 runs (7 atoms): from 7 s (140 k-points, light settings) to 28 s (42 k-points, spin-polarised) on 4 vCPUs, summing to 55 s.", "r²SCAN relaxation, 3 runs (7 atoms): from 48 s (288 k-points, 4 steps) to 2.0 min (160 k-points, spin-polarised, 6 steps) on 4 vCPUs, summing to 4.2 min.", "r²SCAN single point with band energies (7 atoms, 160 k-points, bands at 170 k-points): 23 s on 4 vCPUs (AMD EPYC).", "Together these used 23 vCPU-minutes."]}}